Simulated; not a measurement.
{"formula": "La2RuZnC", "space_group": "P4/mmm", "property": "plasma frequency and Fermi velocity", "method": {"name": "r²SCAN", "program": "The DFT code and BoltzTraP2 26.3.1", "known_error": "In our tests on 28 metals, its plasma frequencies missed the measured ones by 13% in the median and were mostly too high, most of all in the magnets Fe and FeSn, at 1.7 and 2.6 times the measured."}, "notes": ["BoltzTraP2 interpolated the bands from 441 irreducible k-points. The sums over the Fermi surface are at 300 K, without spin–orbit coupling. The plasma frequency is Drude's, unscreened. All electrons are taken to have one mean free path λ, which isn't calculated. Correlations that make electrons heavier are left out."], "structure": {"cell": {"a": 5.336, "c": 3.895}, "sites": [["La", "2e", 0, 0.5, 0.5], ["Ru", "1a", 0, 0, 0], ["Zn", "1c", 0.5, 0.5, 0], ["C", "1b", 0, 0, 0.5]], "relaxed_in": "r²SCAN", "starting_structure": "a calculated one from the Alexandria database"}, "values": {"plasma_frequency_eV": 3.86, "rms_fermi_velocity_1e5_m_per_s": 5.47, "resistivity_times_mean_free_path_1e-16_ohm_m2": 19.1, "lowest_plasma_frequency_eV": 3.77, "highest_plasma_frequency_eV": 4.04, "resistivity_times_mean_free_path_along_best_axis_1e-16_ohm_m2": 18.8, "resistivity_times_mean_free_path_along_worst_axis_1e-16_ohm_m2": 19.2}, "ground_state": {"method": "r²SCAN", "program": "dft", "energy_above_hull_meV_per_atom": 65, "magnetic_order": "none"}, "notes_on_the_results": {"notes": ["The plasma frequency is 3.77 eV in the ab plane and 4.04 along c, with a root mean square of 3.86. On their own k-mesh, these sums have 0.42 states per eV and atom at the Fermi level.", "The resistivity times λ is 19.2 × 10⁻¹⁶ Ω m² in the ab plane and 18.8 along c, with a harmonic mean of 19.1."]}, "run_times": {"this_property": ["r²SCAN single point with band energies, 4 runs (5 atoms, 384 k-points): from 11 s (bands at 80 k-points) to 27 s (bands at 320 k-points) on 4 vCPUs (AMD EPYC), summing to 74 s.", "r²SCAN single point with band energies (5 atoms, 384 k-points, bands at 441 k-points): 8 s on 16 vCPUs (AMD EPYC).", "BoltzTraP2, band interpolation and Boltzmann transport, 3 runs (5 atoms): from 5 s (4 bands, 80 irreducible k-points) to 8 s (5 bands, 180 irreducible k-points) on 4 vCPUs (AMD EPYC), summing to 20 s.", "Together these used 8.4 vCPU-minutes."]}}